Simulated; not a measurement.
{"material": "amorphous Al₃₈Si₃₁B₁₆Mg₁₅ oxynitride with 30% N", "nominal_atomic_percent": {"Al": 16.01, "B": 6.74, "Mg": 6.32, "N": 17.36, "O": 40.51, "Si": 13.06}, "how_its_cells_were_made": "The learned potential PET-MAD-S 1.6 cooled 6 melts of about 100 atoms (starting temperature 4000 to 4300 K) at 110 to 120 K/ps, with its pressure corrected to DFT's, to 45% of their starting temperature, and then to 300 K in a few ps. VASP, in r²SCAN+rVV10 without spin, then relaxed each glass's atoms and volume at 0 K. Springs kept the hot anions from pairing. So fast a quench leaves more disorder than a real glass has, and the composition may really crystallise or unmix.", "caution": "Some of these results are doubtful; see the notes after them.", "cell": "Number 1 of 6. One cell's values scatter about the glass's.", "atoms_in_the_cell": {"Al": 16, "B": 7, "Mg": 6, "N": 17, "O": 41, "Si": 13}, "structure": {"method": "A learned potential's quench, last relaxed in r²SCAN+rVV10 by our DFT code.", "cubic_cell_side_angstrom": 10.446, "positions_angstrom": {"Al": [[6.71, 5.23, 1.18], [7.89, 2.29, 0.13], [1.62, 5.39, 4.78], [5.15, 4.61, 8.7], [0.3, 3.42, 9.64], [6.46, 1.02, 5.07], [8.18, 8.76, 8.82], [2.81, 2.6, 0.67], [6.81, 6.61, 6.85], [9.77, 0.52, 8.92], [3.77, 8.32, 7.43], [1.68, 6.16, 8.8], [3.33, 9.24, 10.4], [9.89, 9.3, 3.09], [5.67, 7.43, 9.72], [1.82, 1.14, 3.3]], "B": [[6.65, 6.39, 3.88], [8.99, 4.81, 0.7], [2.89, 3.11, 4.94], [10.15, 7.05, 4.92], [2.78, 3.84, 2.65], [4.86, 3.61, 1.04], [5.44, 8.64, 5.3]], "Mg": [[5.28, 0.77, 10.28], [3.87, 5.85, 6.36], [0.93, 1.07, 6.13], [9.78, 4.31, 6.48], [8.15, 8.58, 5.52], [8.11, 7.75, 1.43]], "N": [[9.89, 8.31, 4.59], [1.66, 2.31, 9.87], [0.85, 4.38, 8.14], [3.68, 3.54, 3.78], [10.42, 5.8, 5.28], [10.37, 4.41, 0.76], [4.74, 8.57, 3.98], [5.25, 5.87, 3.99], [3.0, 2.01, 7.55], [2.55, 4.14, 5.9], [7.92, 1.29, 3.93], [7.2, 2.05, 6.57], [0.12, 0.54, 3.56], [5.18, 7.66, 6.37], [0.8, 0.43, 8.0], [1.84, 2.65, 2.21], [3.5, 4.35, 1.35]], "O": [[4.78, 1.35, 5.5], [3.41, 4.6, 8.47], [1.68, 9.08, 0.3], [8.0, 3.83, 0.93], [5.76, 0.39, 3.1], [7.1, 8.34, 10.12], [8.01, 7.83, 7.38], [5.99, 6.17, 8.51], [0.32, 7.09, 9.51], [9.74, 3.18, 3.13], [4.52, 2.24, 0.85], [7.34, 0.97, 1.1], [4.64, 9.51, 1.16], [9.62, 9.36, 9.77], [5.78, 3.94, 2.18], [7.28, 6.84, 4.99], [7.21, 6.34, 2.63], [5.59, 4.19, 10.35], [6.46, 9.63, 5.45], [8.31, 5.97, 0.45], [10.09, 8.21, 1.59], [6.69, 2.05, 9.32], [2.61, 6.99, 7.53], [3.31, 7.0, 2.28], [5.37, 4.15, 7.01], [8.08, 0.07, 8.25], [1.56, 4.79, 3.06], [2.83, 6.65, 4.78], [3.34, 0.37, 9.64], [2.73, 6.46, 10.23], [5.25, 6.46, 0.72], [3.05, 0.02, 2.91], [5.41, 0.5, 7.94], [9.95, 2.39, 5.59], [7.78, 4.84, 6.7], [3.34, 9.9, 6.8], [4.34, 8.42, 9.17], [8.08, 9.39, 2.61], [9.38, 2.12, 9.64], [6.38, 3.6, 4.67], [2.21, 1.92, 4.86]], "Si": [[2.11, 1.13, 8.78], [9.52, 1.83, 4.1], [0.31, 8.33, 0.08], [0.48, 3.75, 2.22], [4.5, 9.82, 2.79], [6.89, 1.21, 7.94], [4.0, 7.05, 3.75], [4.12, 0.87, 6.87], [6.74, 3.64, 6.28], [3.62, 6.05, 1.01], [7.36, 0.41, 2.62], [5.22, 4.2, 3.72], [2.38, 3.67, 7.57]]}}, "density": {"method": "The volume that VASP's r²SCAN+rVV10 gave after the learned potential's quench.", "known_error": "It was 4% from the measured density (root mean square) in 45 oxide glasses and dense films.", "g_per_cm3": 2.79}, "thermal_conductivity": {"method": "Calculated by the harmonic theory of Allen and Feldman, in r²SCAN+rVV10 without spin, by our plane-wave PAW DFT code. That relaxed the cell's atoms again at its volume, to 0.003 eV/Å, and found its force constants by perturbation theory, at 500 eV and Γ. They were interpolated to 4×4×4 wavevectors, with the long-ranged forces of the Born charges. A mode's diffusivity sums its couplings to the others by the heat flux, and we gave that sum's delta function a Gaussian's standard deviation of 1.6 meV, which is four spacings of the lower half of the modes. The modes have Bose–Einstein statistics, and the structure is frozen at every temperature. Anharmonicity, the long free paths of sound waves, any electrons' heat and a film's interfaces are left out.", "known_error": "It usually reads low, and it failed its check on films. For about 55 bulk oxide glasses at room temperature, it gave a median 0.8 of the measured value, and 0.65 to 1.1 for eight in ten. About a quarter of those were measured as diffusivities, which we multiplied by our own heat capacities. For 19 oxide and nitride films the median was 0.8 too, but that range was 0.5 to 1.6, and it predicted the changes between one laboratory's films no better than assuming none. In–Zn and In–Ga–Zn oxides read 0.45 to 0.75, and no oxide of Hf or Zr could be checked. Other temperatures are nearly unchecked, and the cold values can be much lower still, as Si₃N₄'s was at 100 K.", "at_300_k_w_per_m_k": 1.14, "along_x_y_and_z_at_300_k_w_per_m_k": [1.19, 1.06, 1.17], "by_temperature_w_per_m_k": {"100 K": 0.479, "150 K": 0.729, "200 K": 0.91, "250 K": 1.04, "300 K": 1.14, "400 K": 1.26, "500 K": 1.34, "600 K": 1.39}}, "dielectric_response": {"method": "Perturbation theory in r²SCAN+rVV10 by our DFT code, on a shifted 2×2×2 mesh, with the ions' part from the harmonic modes at Γ. One soft mode can dominate that part in a cell.", "known_error": "These weren't themselves checked against measurements. In 356 oxide cells both constants were a median 2% above those of a method in VASP, whose static constant erred by about 25% against measured oxides. That one was 1.6 to 1.8 times too high for five of nine films with much La or Zr, and only 0.4 to 0.6 of the four highest measured constants, those of Nb₂O₅, SrTa₂O₆, LaLuO₃ and a bismuth borate.", "electronic_dielectric_constant": 2.94, "static_dielectric_constant": 7.59, "mean_born_charges_e": {"Al": 2.73, "B": 1.99, "Mg": 2.09, "N": -2.1, "O": -1.83, "Si": 3.1}}, "notes_on_the_results": {"caution": ["In this cell, as last relaxed in r²SCAN+rVV10 by our DFT code, boron has only two neighbours within 2 Å at 1 of 7 sites. The learned potential's fast quench often leaves such atoms, which a real glass needn't have. In r²SCAN+rVV10, cells with them typically have a harmonic mode at 1,800 to 2,100 cm⁻¹, which cells without them lack."]}, "run_times": ["r²SCAN+rVV10 relaxation, perturbation theory with a field and Allen–Feldman sums in our DFT code (100 atoms): 378 s on 16 vCPUs (AMD EPYC)."]}